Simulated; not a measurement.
{"property": "hyperfine couplings of a paramagnetic defect, as ESR and ENDOR would see them", "host": "4H-SiC", "formula": "SiC", "defect": "Cl on a site of C next to vanadium (V, which isn't a vacancy) on a site of Si", "symbol": "Cl_C–V_Si", "charge": 1, "spin_S": "3/2", "lies_on": "the quasi-cubic site of C and the quasi-cubic site of Si", "method": "Every coupling is calculated by DFT, and not measured, in the plane-wave PAW program VASP 6.6.1 (a patched build), with the tensors as in Szász, Hornos, Marsman and Gali (Phys. Rev. B 88, 075202). Each is under its method's name: the screened hybrid HSE06; DD-PBE0, an unscreened hybrid with a share of 1/ε∞ = 0.151 of exact exchange (with ε∞ from r²SCAN in our DFT code); the meta-GGA r²SCAN; or the GGA PBEsol. With less exact exchange a trapped carrier tends to spread further. The cell has 160 sites, on r²SCAN's lattice from our DFT code, with the Γ point alone, a cutoff of 400 eV and the PAW files C, Cl_GW, Si_GW and V_pv. The starting structure and the spin came from an earlier search over sites, shapes and spins, in r²SCAN and HSE06 in our DFT code. HSE06 relaxed it at that spin, aiming at forces under 0.05 eV/Å. Each method was then made self-consistent at that one structure and spin, from HSE06's orbitals. To show the one k-point's error, which is probably smaller in the hybrids, PBEsol was also run on a 2×2×2 Monkhorst–Pack mesh. The contact term includes VASP's perturbative term for the core's polarisation at C and V, which VASP finds with a GGA's potential in every method. It leaves out the frozen core's polarisation at Cl and Si. No zero-field splitting is given, since this method can't give one for spins on heavier atoms or on separate anions. The calculation is scalar-relativistic, with no spin–orbit coupling, and so has no g shift and no orbital term. It has no vibrations either. Nuclear spins, moments and abundances are from EasySpin's table, after Stone (IAEA INDC(NDS)-0658 and 0650). For V the quadrupole moment is from Stone's later table (INDC(NDS)-0833).", "lab_check": "For transition-metal guests' own nuclei, the method missed its check against 28 measured couplings: HSE06's median error in a coupling's size was 39%, with 8 within 30%. DD-PBE0's was 39%, r²SCAN's 51% and PBEsol's 48%. Even the 16 d³ and d⁵ ions of V to Fe, which have little orbital moment, were all too small in size in HSE06, by 30 to 57%. The 5 d⁷ and d⁸ ions of Co, Ni and Cu, whose orbital term is left out, were all too large, by 15 to 216%. For nuclei other than transition-metal guests' own, the method passed its check against 73 measured couplings of 45 centres: HSE06's median error in a coupling's size was 7%, with 65 within 30%. DD-PBE0's was 7%, r²SCAN's 10% and PBEsol's 19%. HSE06's median error in 16 measured quadrupole couplings' sizes was 8%, and 58 of 71 centres had the point group of their source's model. Signs weren't checked, and many of the measured values were read from abstracts or from others' tables. Another 8 measured centres have no finished calculation.", "known_error": "In tests in HSE06 on a few centres, the largest coupling of the atom with the most spin changed by up to 7% in a cell twice as large (5 centres, in SiC, AlN, Si₃N₄ and HfO₂), by up to 3% with a higher cutoff and finer grids (9 centres), and by under 1% when relaxed further (10). In the first two of those tests, weaker couplings changed by up to 11% and 6%. All of those were at the Γ point. For five more centres in smaller cells of InGaZnO₄, In₂O₃ and ZnO, three of them at a mean-value point, the higher cutoff and finer grids changed none by over 4%. In narrower gaps the spin reaches further, and the errors are larger: for Se⁺ in Si, in PBEsol, 512 sites on a mesh changed the nearest Si's coupling by about 20%, and a weaker one by over a factor of two. Each PAW file was tested on a few small radicals or free ions, against all-electron X2C in PySCF in the same functional, with the coupling's operator by our own code. Each isotope below has VASP's error in a for the worst test with s-like spin, and for the worst with pure p or d spin, whose a comes from polarisation alone, where there was such a test. Those errors are percentages of the all-electron HSE06 value, and a positive one lies on the side away from zero. With p or d spin, much of r²SCAN's and PBEsol's difference from HSE06 in a is this error in the core's treatment, so b and the atoms' spins compare the functionals more fairly. The field gradients weren't tested in that way. Quadrupole couplings of B, Zn, Ga, Ge and In may be somewhat off. Searching 61 defects again, with three times the random moves, found a lower state at 7 of their 183 stable charges (4%).", "definitions": "Couplings are for H = S·A·I, with the state's whole spin S, and include the sign of the isotope's magnetic moment. The isotropic part a is the contact term. The axial part b is half of the dipolar principal value of largest size, so an axial tensor has a + 2b along its axis and a − b across it. At g = 2, 28.0 MHz splits a line by 1 mT. Vzz is the electric field gradient's principal value of largest size, and η is |Vxx − Vyy|/|Vzz|. In the methods other than HSE06, b and Vzz are from the principal values whose axes lie nearest to HSE06's. An atom's spin is the net spin, in electrons, of all the space that is nearer to it than to any other atom, so a vacancy's is shared among its neighbours. The parts by angular momentum are those within its PAW sphere, which misses much of a diffuse orbital and can take in some of a neighbour's. Places are in Å from the defect's middle. They and the axes are in the Cartesian frame of the primitive cell below. A small v is a vacancy.", "notes": ["Another state, with Sz = 1/2, was relaxed too, and in HSE06 lies 0.02 eV above this one. That one has opposed spins, and so is a mixture of spin states, whose own energies usually lie further apart.", "Spin lies in the d shell of V. Except in high-spin d⁵ and octahedral d³, the missing orbital term can change its couplings by up to a factor of three, or even their sign."], "structure_in_HSE06": {"in_words": "One V lies 0.60 Å from a 4-fold site of Si, with 4 C at 1.98 to 2.43 Å and 1 Cl at 2.35 Å. One Cl lies on a 4-fold site of C, with 3 Si at 2.24 to 2.55 Å and 1 V at 2.35 Å. Those two atoms are 2.35 Å apart.", "atoms_as_element_x_y_z_spin": ["V 0.00 0.00 -1.17 1.82", "Cl 0.00 0.00 1.17 0.06", "C 0.00 -1.98 -1.27 0.00", "C -1.71 0.98 -1.27 0.00", "C 1.72 0.99 -1.27 0.00", "Si -1.80 -1.04 2.03 0.02", "Si 0.01 2.08 2.03 0.02", "C 0.01 0.00 -3.61 0.02", "Si 2.05 -1.18 2.12 0.36"]}, "spin_on_all_atoms_by_element": {"HSE06": {"C": 0.3, "Cl": 0.06, "Si": 0.82, "V": 1.82}, "DD-PBE0": {"C": 0.34, "Cl": 0.06, "Si": 0.85, "V": 1.75}, "r²SCAN": {"C": 0.33, "Cl": 0.06, "Si": 0.87, "V": 1.74}, "PBEsol": {"C": 0.43, "Cl": 0.08, "Si": 0.89, "V": 1.6}, "PBEsol on the mesh": {"C": 0.46, "Cl": 0.07, "Si": 0.87, "V": 1.6}}, "isotopes": {"⁵¹V": {"I": "7/2", "γ/2π_MHz/T": 11.213, "Q_barn": -0.052, "natural_abundance_percent": 99.75, "tests_on_radicals": {"with pure d spin": {"all_electron_a_in_HSE06_MHz": -278, "VASP's_error_percent": {"HSE06": 1, "PBEsol": 5}}}}, "³⁵Cl": {"I": "3/2", "γ/2π_MHz/T": 4.177, "Q_barn": -0.0817, "natural_abundance_percent": 75.78, "tests_on_radicals": {"with s-like spin": {"all_electron_a_in_HSE06_MHz": 75.1, "VASP's_error_percent": {"HSE06": 2, "r²SCAN": -10, "PBEsol": 9}}, "with pure p spin": {"all_electron_a_in_HSE06_MHz": -17.0, "VASP's_error_percent": {"HSE06": -28, "r²SCAN": 82, "PBEsol": -97}}, "VASP's_error_in_b_in_HSE06_percent": 0}}, "²⁹Si": {"I": "1/2", "γ/2π_MHz/T": -8.465, "natural_abundance_percent": 4.6832, "tests_on_radicals": {"with s-like spin": {"all_electron_a_in_HSE06_MHz": -416, "VASP's_error_percent": {"HSE06": 1, "r²SCAN": -5, "PBEsol": 2}}, "with pure p spin": {"all_electron_a_in_HSE06_MHz": -145, "VASP's_error_percent": {"HSE06": 3, "r²SCAN": -15, "PBEsol": 8}}, "VASP's_error_in_b_in_HSE06_percent": -1}}, "¹³C": {"I": "1/2", "γ/2π_MHz/T": 10.708, "natural_abundance_percent": 1.07, "tests_on_radicals": {"with s-like spin": {"all_electron_a_in_HSE06_MHz": 288, "VASP's_error_percent": {"HSE06": 1, "r²SCAN": 9, "PBEsol": 5}}, "with pure p spin": {"all_electron_a_in_HSE06_MHz": 83.2, "VASP's_error_percent": {"HSE06": 5, "r²SCAN": 40, "PBEsol": 19}}, "VASP's_error_in_b_in_HSE06_percent": 3}}}, "about_the_shells": "No symmetry was imposed on the runs. The approximate point group has those of the crystal's operations that keep the nearby atoms within 0.07 Å (0.2 Å in a flexible network, if its bonds match), and the main spins and their couplings within 15%, in HSE06 or on a mesh if one was run. Spins and tensors are averaged over it, since the supercell and its k-point often have less symmetry than the defect. Where they split like nuclei by more than that, the group found is too low. A shell is the nuclei of one element that lie about as far from the defect's middle and whose principal values match within about 5% of the largest, by symmetry or by chance. Its values are their mean, and its place, neighbours and axis are those of one of them. Only the defect's own atoms, those with the most spin and the most strongly coupled are given, and none that lies nearly as close to the defect's image in the next cell. The values are for one frozen structure, whose spin can be gathered on fewer atoms than ESR finds. A real centre that hops or tunnels between like distortions shows their average, and one on another of the host's sites may differ.", "approximate_point_group": "Cs", "shells": [{"nucleus": "⁵¹V", "count": 1, "role": "the defect's own and the one with the most spin in HSE06", "place_Å": "0.00 0.00 -1.17", "neighbours": "4 C at 1.98 to 2.43 Å and 1 Cl at 2.35 Å", "spin_on_each_atom": {"HSE06": 1.817, "DD-PBE0": 1.754, "r²SCAN": 1.74, "PBEsol": 1.6, "PBEsol on the mesh": 1.6}, "spin_in_its_sphere_in_HSE06": {"s": 0.014, "p": 0.005, "d": 1.745}, "isotropic_a_MHz": {"HSE06": -69.4, "DD-PBE0": -66.4, "PBEsol": -63.0, "PBEsol on the mesh": -63.4}, "core's_part_of_a_in_HSE06_MHz": -149, "axial_b_MHz": {"HSE06": 28.2, "DD-PBE0": 26.8, "r²SCAN": 24.8, "PBEsol": 23.6, "PBEsol on the mesh": 23.8}, "principal_values_in_HSE06_MHz": [-98.0, -97.2, -13.1], "axis_of_b_in_HSE06": "-0.01 0.00 1.00", "quadrupole_coupling_eQVzz/h_MHz": {"HSE06": -4.67, "DD-PBE0": -5.31, "r²SCAN": -5.61, "PBEsol": -6.64, "PBEsol on the mesh": -6.56}, "η_in_HSE06": 0.1}, {"nucleus": "³⁵Cl", "count": 1, "role": "the defect's own", "place_Å": "0.00 0.00 1.17", "from_the_nearest_atom_with_the_most_spin_Å": 2.35, "neighbours": "3 Si at 2.24 to 2.55 Å and 1 V at 2.35 Å", "spin_on_each_atom": {"HSE06": 0.055, "DD-PBE0": 0.062, "r²SCAN": 0.064, "PBEsol": 0.076, "PBEsol on the mesh": 0.075}, "spin_in_its_sphere_in_HSE06": {"s": 0.007, "p": -0.006, "d": 0.015}, "isotropic_a_MHz": {"HSE06": 25.3, "DD-PBE0": 27.6, "r²SCAN": 25.9, "PBEsol": 33.3, "PBEsol on the mesh": 31.2}, "axial_b_MHz": {"HSE06": 0.66, "DD-PBE0": 0.61, "r²SCAN": 0.61, "PBEsol": 0.47, "PBEsol on the mesh": 0.65}, "principal_values_in_HSE06_MHz": [26.6, 25.1, 24.1], "axis_of_b_in_HSE06": "0.78 -0.45 0.43", "quadrupole_coupling_eQVzz/h_MHz": {"HSE06": 15.6, "DD-PBE0": 15.3, "r²SCAN": 15.1, "PBEsol": 14.0, "PBEsol on the mesh": 13.8}, "η_in_HSE06": 0.63}, {"nucleus": "²⁹Si", "count": 1, "place_Å": "2.05 -1.18 2.12", "from_the_nearest_atom_with_the_most_spin_Å": 4.05, "neighbours": "3 C at 1.83 to 1.84 Å, 1 Cl at 2.55 Å and 2 Si at 2.61 to 2.63 Å", "spin_on_each_atom": {"HSE06": 0.356, "DD-PBE0": 0.338, "r²SCAN": 0.357, "PBEsol": 0.284, "PBEsol on the mesh": 0.284}, "spin_in_its_sphere_in_HSE06": {"s": 0.016, "p": 0.154, "d": 0.011}, "isotropic_a_MHz": {"HSE06": -41.9, "DD-PBE0": -37.8, "r²SCAN": -51.8, "PBEsol": -31.1, "PBEsol on the mesh": -34.0}, "axial_b_MHz": {"HSE06": -17.4, "DD-PBE0": -16.6, "r²SCAN": -17.1, "PBEsol": -14.2, "PBEsol on the mesh": -14.1}, "principal_values_in_HSE06_MHz": [-76.7, -24.6, -24.4], "axis_of_b_in_HSE06": "0.82 -0.47 0.33"}, {"nucleus": "²⁹Si", "count": 1, "place_Å": "0.01 -0.01 4.45", "from_the_nearest_atom_with_the_most_spin_Å": 5.62, "neighbours": "4 C at 1.88 to 1.90 Å", "spin_on_each_atom": {"HSE06": 0.019, "DD-PBE0": 0.019, "r²SCAN": 0.02, "PBEsol": 0.019, "PBEsol on the mesh": 0.017}, "spin_in_its_sphere_in_HSE06": {"s": 0.009, "p": 0.007}, "isotropic_a_MHz": {"HSE06": -28.3, "DD-PBE0": -29.4, "r²SCAN": -28.9, "PBEsol": -31.4, "PBEsol on the mesh": -27.5}, "axial_b_MHz": {"HSE06": -0.69, "DD-PBE0": -0.63, "r²SCAN": -0.66, "PBEsol": -0.48, "PBEsol on the mesh": -0.49}, "principal_values_in_HSE06_MHz": [-29.6, -27.6, -27.6], "axis_of_b_in_HSE06": "0.77 -0.45 -0.45"}, {"nucleus": "²⁹Si", "count": 2, "place_Å": "0.01 -1.87 -3.11", "from_the_nearest_atom_with_the_most_spin_Å": 2.7, "neighbours": "4 C at 1.85 to 1.93 Å", "spin_on_each_atom": {"HSE06": 0.017, "DD-PBE0": 0.02, "r²SCAN": 0.019, "PBEsol": 0.026, "PBEsol on the mesh": 0.026}, "spin_in_its_sphere_in_HSE06": {"s": 0.004, "p": 0.001, "d": 0.006}, "isotropic_a_MHz": {"HSE06": -12.1, "DD-PBE0": -12.6, "r²SCAN": -12.6, "PBEsol": -14.2, "PBEsol on the mesh": -13.9}, "axial_b_MHz": {"HSE06": -0.57, "DD-PBE0": -0.56, "r²SCAN": -0.58, "PBEsol": -0.56, "PBEsol on the mesh": -0.56}, "principal_values_in_HSE06_MHz": [-13.2, -11.7, -11.3], "axis_of_b_in_HSE06": "0.01 0.01 1.00"}, {"nucleus": "¹³C", "count": 2, "place_Å": "3.09 -5.34 1.32", "from_the_nearest_atom_with_the_most_spin_Å": 6.65, "neighbours": "4 Si at 1.86 to 1.89 Å", "spin_on_each_atom": {"HSE06": 0.016, "DD-PBE0": 0.016, "r²SCAN": 0.016, "PBEsol": 0.015, "PBEsol on the mesh": 0.018}, "spin_in_its_sphere_in_HSE06": {"s": 0.005, "p": 0.006}, "isotropic_a_MHz": {"HSE06": 12.0, "DD-PBE0": 12.2, "r²SCAN": 12.1, "PBEsol": 12.5, "PBEsol on the mesh": 13.1}, "core's_part_of_a_in_HSE06_MHz": -0.1, "axial_b_MHz": {"HSE06": 0.43, "DD-PBE0": 0.41, "r²SCAN": 0.42, "PBEsol": 0.35, "PBEsol on the mesh": 0.44}, "principal_values_in_HSE06_MHz": [12.9, 11.6, 11.5], "axis_of_b_in_HSE06": "-0.01 0.92 0.39"}, {"nucleus": "²⁹Si", "count": 1, "place_Å": "-1.61 0.93 -3.12", "from_the_nearest_atom_with_the_most_spin_Å": 2.69, "neighbours": "4 C at 1.85 to 1.93 Å", "spin_on_each_atom": {"HSE06": 0.016, "DD-PBE0": 0.019, "r²SCAN": 0.018, "PBEsol": 0.026, "PBEsol on the mesh": 0.026}, "spin_in_its_sphere_in_HSE06": {"s": 0.003, "d": 0.006}, "isotropic_a_MHz": {"HSE06": -11.1, "DD-PBE0": -11.7, "r²SCAN": -11.4, "PBEsol": -13.3, "PBEsol on the mesh": -13.0}, "axial_b_MHz": {"HSE06": -0.49, "DD-PBE0": -0.48, "r²SCAN": -0.5, "PBEsol": -0.47, "PBEsol on the mesh": -0.48}, "principal_values_in_HSE06_MHz": [-12.1, -10.9, -10.4], "axis_of_b_in_HSE06": "-0.01 0.00 1.00"}, {"nucleus": "¹³C", "count": 1, "place_Å": "4.65 -2.68 1.30", "from_the_nearest_atom_with_the_most_spin_Å": 5.9, "neighbours": "4 Si at 1.87 to 1.89 Å", "spin_on_each_atom": {"HSE06": 0.027, "DD-PBE0": 0.026, "r²SCAN": 0.027, "PBEsol": 0.024, "PBEsol on the mesh": 0.025}, "spin_in_its_sphere_in_HSE06": {"s": 0.004, "p": 0.004}, "isotropic_a_MHz": {"PBEsol": 9.75, "PBEsol on the mesh": 6.48}, "core's_part_of_a_in_HSE06_MHz": -0.04, "axial_b_MHz": {"HSE06": 0.46, "DD-PBE0": 0.43, "r²SCAN": 0.5, "PBEsol": 0.38, "PBEsol on the mesh": 0.48}, "principal_values_in_HSE06_MHz": [10.6, 9.24, 9.23], "axis_of_b_in_HSE06": "0.71 -0.41 -0.58"}], "agreement_between_methods": {"about": "Each is against HSE06. The overlap is 1 − Σ|s − s′|/Σ(|s| + |s′|) over all atoms, and is 1 where their spins are the same. The counts and the mean are over the shells above that have a principal value of 5 MHz or more in HSE06, and the mean is of the changes' sizes, in the principal value whose axis lies nearest to that of HSE06's largest.", "DD-PBE0": {"overlap_of_the_atoms'_spins": 0.97, "shells_with_the_same_sign_of_a": "8 of 8", "same_strongest_shell": true, "mean_change_in_the_largest_principal_value_percent": 4}, "r²SCAN": {"overlap_of_the_atoms'_spins": 0.97, "shells_with_the_same_sign_of_a": "8 of 8", "same_strongest_shell": false, "mean_change_in_the_largest_principal_value_percent": 9}, "PBEsol": {"overlap_of_the_atoms'_spins": 0.89, "shells_with_the_same_sign_of_a": "8 of 8", "same_strongest_shell": true, "mean_change_in_the_largest_principal_value_percent": 14}}, "host_crystal": {"space_group": "P6_3mc", "primitive_cell_Å": ["3.0779 0.0000 0.0000", "-1.5390 2.6655 0.0000", "0.0000 0.0000 10.0772"], "supercell_matrix": [[0, 4, 0], [2, -1, -1], [-5, -2, 0]], "nearest_image_Å": 12.3}, "run_times": ["a rough start in PBEsol or PBEsol+U, an HSE06 relaxation, and the couplings in HSE06 and then in the three other methods, and in PBEsol on a mesh, in VASP (160 atoms): 3,503 s on 16 vCPUs (AMD EPYC).", "a rough start in PBEsol or PBEsol+U and an HSE06 relaxation of the other state, in VASP (160 atoms): 1,042 s on 16 vCPUs (Intel Xeon)."]}